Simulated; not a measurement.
{"formula": "Fe3O2F4", "space_group": "C2", "property": "magnetic ground state among collinear orders", "method": {"name": "r²SCAN+U (U = 2.5 eV on Fe)", "program": "dft", "known_error": "On oxides and halides with a U in our tests, it told rightly whether a magnet has a net moment or is an antiferromagnet in 158 of 184, missed measured ordered moments by 0.3 μB on average, and gave an order to 10 of 11 that really have none. Its competing phases and elements may have used any of our builds. Put on one zero, their energies agreed within 0.13 meV per atom in nine of ten, but about one magnetic run in fifty ended in another state."}, "notes": ["The moments are spins alone, and a site's is that within a sphere whose radius is about 0.4 of its atom's shortest bond.", "A label such as Fe1 counts that element's sites, in the structure's order.", "In our tests on five chlorides and bromides, the gap in r²SCAN with a U was up to 1.5 eV too narrow. We have tested no fluoride, whose gap may be several eV too narrow."], "caution": "Some of these results are doubtful; see the notes after them.", "structure": {"cell": {"a": 9.219, "b": 6.452, "c": 7.547, "beta": 114.46}, "sites": [["Fe", "2a", 0, 0, 0], ["Fe", "2b", 0, 0.0087, 0.5], ["Fe", "4c", 0.1554, 0.5023, 0.1595], ["Fe", "4c", 0.168, 0.4661, 0.6676], ["O", "2a", 0, 0.2938, 0], ["O", "2a", 0, 0.7016, 0], ["O", "4c", 0.1706, 0.172, 0.6661], ["F", "4c", 0.0686, 0.487, 0.3612], ["F", "4c", 0.0893, 0.9858, 0.2956], ["F", "4c", 0.1655, 0.7796, 0.6622], ["F", "4c", 0.2271, 0.9913, 0.0222]], "relaxed_in": "r²SCAN+U (U = 2.5 eV on Fe)", "starting_structure": "a calculated one from the Materials Project"}, "values": {"magnetic_order": "ferrimagnetic", "kind_of_order_is_decided_in_this_method": true, "net_moment_μB_per_formula_unit": 1.0, "magnetisation_T": 0.11, "site_moments_μB": {"Fe1": -3.9, "Fe2": 3.89, "Fe3": 3.95, "Fe4": -3.32, "O1": 0.08, "O2": 0.19, "O3": 0.23, "F3": 0.04, "F4": -0.03}, "list_of_orders": [{"order": "the ground state's order (spins opposed in none of the Fe3–Fe3 pairs at 2.90 Å, none of the Fe1–Fe4 pairs at 3.06 Å, none of the Fe4–Fe4 pairs at 3.11 Å, none of the Fe2–Fe3 pairs at 3.16 Å, all of the Fe2–Fe4 pairs at 3.38 Å, all of the Fe1–Fe3 pairs at 3.55 Å, all at 3.57 Å and all of the Fe3–Fe4 pairs at 3.73 Å)", "energy_meV_per_magnetic_atom": -132}, {"order": "spins opposed in none of the Fe3–Fe3 pairs at 2.90 Å, none of the Fe1–Fe4 pairs at 3.06 Å, all of the Fe4–Fe4 pairs at 3.11 Å, half of the Fe2–Fe3 pairs at 3.16 Å, half of the Fe2–Fe4 pairs at 3.38 Å, all of the Fe1–Fe3 pairs at 3.55 Å, all at 3.57 Å and all of the Fe3–Fe4 pairs at 3.73 Å", "energy_meV_per_magnetic_atom": -122}, {"order": "spins opposed in none of the Fe3–Fe3 pairs at 2.90 Å, all of the Fe1–Fe4 pairs at 3.06 Å, none of the Fe4–Fe4 pairs at 3.11 Å, all of the Fe2–Fe3 pairs at 3.16 Å, all of the Fe2–Fe4 pairs at 3.38 Å, all of the Fe1–Fe3 pairs at 3.55 Å, all at 3.57 Å and all of the Fe3–Fe4 pairs at 3.73 Å", "energy_meV_per_magnetic_atom": -120}, {"order": "spins opposed in all of the Fe3–Fe3 pairs at 2.90 Å, none of the Fe1–Fe4 pairs at 3.06 Å, none of the Fe4–Fe4 pairs at 3.11 Å, half of the Fe2–Fe3 pairs at 3.16 Å, all of the Fe2–Fe4 pairs at 3.38 Å, half of the Fe1–Fe3 pairs at 3.55 Å, half at 3.57 Å and half of the Fe3–Fe4 pairs at 3.73 Å", "energy_meV_per_magnetic_atom": -101}, {"order": "parallel spins", "energy_meV_per_magnetic_atom": 0}]}, "ground_state": {"method": "r²SCAN+U", "program": "dft", "energy_above_hull_meV_per_atom": 36}, "notes_on_the_results": {"notes": ["By their coarse meshes of k-points, the list's energies can be several meV off.", "Spins are parallel out to 3.15 Å, and opposed in all of the Fe2–Fe4 pairs at 3.33 Å and in all of the Fe3–Fe4 pairs at 3.40 Å.", "This is the lowest state found from 30 collinear starts. The list's distances and energies, per Fe, are from rougher runs with fewer k-points, on the structure relaxed from parallel spins. With the two compared states relaxed and with the full k-points, this state lies 140 meV per Fe below parallel spins. The list leaves out further states, from −119 up.", "The electrons with a U may settle in several states, and this is the lowest that a search found in this cell."]}}